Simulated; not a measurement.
{"formula": "ZnCr2O4", "space_group": "Fd-3m", "property": "an error bar on a formation energy", "method": {"name": "BEEF-vdW's ensemble, starting from the crystal as relaxed in r²SCAN+U (U = 1 eV on Cr)", "program": "VASP 6.6.1", "settings": {"compare": "elements"}, "run_in": "BEEF-vdW", "as_run": ["Energies in BEEF-vdW, by VASP. Each spread is one standard deviation over its ensemble of functionals, with the structures and densities held.", "The crystal was relaxed again in BEEF-vdW, from its ground state's magnetic order, and its volume grew by 3.7%."], "by_quantity": ["formation energy: BEEF-vdW, with its ensemble's spread"], "in_general": "The crystal, its elements and competing phases are relaxed in BEEF-vdW, a trained functional with an ensemble of variants (Wellendorff et al., 2012). Of our 124 nonmagnetic compounds, 65% had a measured enthalpy within one spread. BEEF-vdW's formation enthalpies were 0.18 eV per atom too shallow for insulators, 0.12 for carbides, nitrides and borides, and about right for intermetallics. The spread misses errors that all variants share, as in NiO. VASP gives the energies, their parts, forces and stresses, and ASE makes the ensemble's members from the parts. Our own scripts step the structures to their minima, take differences between phases, and work out the members' spread and shares."}, "notes": ["Energies in BEEF-vdW, by VASP. Each spread is one standard deviation over its ensemble of functionals, with the structures and densities held.", "It wasn't set against any competing phase.", "BEEF-vdW is run without the Hubbard U that the ground state had on Cr, so a partly filled shell's gap may shrink or close.", "All the ensemble's functionals are GGAs, so its spread leaves out what a U or exact exchange would do to d or f electrons with moments. Our 124 test compounds had no moments."], "values": {"formation_energy_in_BEEF-vdW_in_eV_per_atom": -1.925, "spread_of_the_formation_energy_over_BEEF-vdW's_ensemble_in_eV_per_atom": 0.279}, "structure": {"origin_choice": 2, "cell": {"a": 8.33}, "sites": [["Zn", "8a", 0.125, 0.125, 0.125], ["Cr", "16d", 0.5, 0.5, 0.5], ["O", "32e", 0.2611, 0.2611, 0.2611]], "relaxed_in": "r²SCAN+U (U = 1 eV on Cr)", "starting_structure": "a measured one from the Crystallography Open Database"}, "notes_on_the_results": {"notes": ["The crystal was relaxed again in BEEF-vdW, from its ground state's magnetic order, and its volume grew by 3.7%.", "Formation energy: −1.925 eV per atom, with a spread of 0.279, from hcp Zn (space group P6_3/mmc), antiferromagnetic bcc Cr (space group Im-3m) and O₂ molecules."], "on_the_method": {"uncertainty_of_the_calculation": {"formation energy": "0.28 eV per atom"}}}, "run_times": {"this_calculation": ["VASP, BEEF-vdW single point, 2 runs (28 atoms, spin-polarised): 2.2 min (3×3×3 k-mesh, light settings) and 6.3 min (64 k-points) on 32 vCPUs (AMD EPYC).", "The learned potential PET-OMat, finite-difference Hessian to precondition DFT's relaxation (28 atoms): 16 s on 4 vCPUs (AMD EPYC).", "VASP, BEEF-vdW relaxation (28 atoms, 3×3×3 k-mesh, spin-polarised, 4 steps): 8.6 min on 32 vCPUs (AMD EPYC).", "VASP, BEEF-vdW single point with its error ensemble (28 atoms, 64 k-points, spin-polarised): 9.1 min on 32 vCPUs (AMD EPYC).", "VASP, BEEF-vdW single point with its error ensemble, 3 runs (2 atoms): from 29 s (4,400 k-points) to 4.4 min (1 k-point, spin-polarised) on 16 vCPUs, summing to 5.5 min.", "Together these used 15 vCPU-hours."]}}